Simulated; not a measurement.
{"title": "First ligand exchange, on hydroxylated monoclinic HfO₂(-111), with 2.3 terminal OH and 2.3 bridging OH per nm²: Hf(OiPr)₄ monomer binds at O–H and loses OiPr as iPrOH", "sort": "first ligand exchange", "process": "Steps of this sort occur in a precursor's half-cycle of atomic layer deposition. These molecules and this surface are one of many combinations that were calculated for comparison, and need not be a working process.", "equation": "O–H* + Hf(OiPr)₄ → O–Hf(OiPr)₃* + iPrOH", "notation": "A star marks what is bound to the surface. OiPr is isopropoxo. Hf(OiPr)₄ arrives as a monomer. Such compounds can form dimers or chains, and the energies leave out what it takes to part those.", "surface": "hydroxylated monoclinic HfO₂(-111), with 2.3 terminal OH and 2.3 bridging OH per nm²", "molecules": ["Hf(OiPr)₄, tetraisopropoxohafnium", "iPrOH, isopropanol"], "series": [{"series": "on several surfaces: Hf(OiPr)₄ monomer binds at X–H and loses OiPr as iPrOH", "what_changes": "the surface", "here": "hydroxylated monoclinic HfO₂(-111), with 2.3 terminal OH and 2.3 bridging OH per nm²"}, {"series": "on hydroxylated monoclinic HfO₂(-111), with 2.3 terminal OH and 2.3 bridging OH per nm²: M(OiPr)₄ binds at O–H and loses OiPr as iPrOH", "what_changes": "the central atom M", "here": "Hf (monomer)"}, {"series": "on hydroxylated monoclinic HfO₂(-111), with 2.3 terminal OH and 2.3 bridging OH per nm²: HfL₄ binds at O–H and loses L as HL", "what_changes": "the ligand L", "here": "OiPr (monomer)"}], "method": {"slab": "The slab was cut from the bulk crystal, with 3 trilayers, of which the lowest is held. Water was split on it, at places that were sought with the learned potential PET-MAD and ranked in r²SCAN+rVV10. Its back has the same ending, which is held too. The cell has r²SCAN+rVV10's own lattice constants. A terminal OH can lean over to bridge two Hf at almost no change of energy, so an adsorbate can move it. On the like face of ZrO₂ every OH is bridging. For this record DFT relaxed all but the 45 held atoms of the slab's 126 (Hf₃₆H₁₂O₇₈), in a periodic cell of 11.87 by 12.09 Å at 114° (1.31 nm²) that is 32.5 Å high.", "dft": "Plane-wave PAW DFT in our DFT code, with a cutoff of 540 eV (around which the plane waves fade out), the Γ point alone, Gaussian smearing of 0.01 eV and a dipole correction. Each gas is one molecule in a box, at the same cutoff. Structures were converged on r²SCAN+rVV10's own forces, to 0.03 eV/Å unless a doubt says otherwise, by our optimiser, in which a learned potential only chooses the next point. Each energy is then a single point with a search for lower electronic states, magnetic ones included. The values in HSE06-D3(BJ), rev-vdW-DF2, RPBE and ωB97M-V are such single points on r²SCAN+rVV10's structures, and not those methods' own minima or saddles. RPBE has no dispersion term, so can put a state that dispersion binds, as it does a large adsorbed molecule, far too high.", "search": "Paths were searched with the potential PET-MAD (PET-MAD-S 1.6, learned from r²SCAN without spin), with D3(BJ) added. From 26 choices of reacting atoms it relaxed 221 poses with the bonds half made, tried to climb from 32 of them to saddles, and drove the bonds from 20 other starts, and found 35 paths, repeats included. The choices were of these sorts: at an OH bonded to one Hf, with that group's own hydrogen; at an OH bonded to two Hf, with that group's own hydrogen; at an OH bonded to two Hf, with the proton of a neighbour, an OH bonded to one Hf; at an OH bonded to one Hf, with the proton of a neighbour, an OH bonded to two Hf; at an O atom bonded to three Hf, with the proton of a neighbour, an OH bonded to two Hf; at an O atom bonded to three Hf, with the proton of a neighbour, an OH bonded to one Hf; at an OH bonded to one Hf, with that group's own hydrogen, from a start that also touches an O atom bonded to three Hf; at an OH bonded to two Hf, with that group's own hydrogen, from a start that also touches an OH bonded to one Hf; and 2 more. A second learned potential made 192 further searches for saddles and relaxed 200 poses of the adsorbed gas. The path that is given began as the second potential's proposal. 8 of the lowest paths were then tried in DFT. The record gives one that runs downhill from the gas if there is one, and otherwise the lowest, preferring those without side reactions. Each saddle has a negative curvature in DFT, and was followed down on both sides. A lower path, or another reaction altogether, may exist. Any barrier between the gas and the path's start wasn't searched for in DFT.", "zero_point_terms": "They are harmonic, from the vibrations of 13 atoms at and around the reacting bonds, with all the others held. Each is for r²SCAN+rVV10's own states, and needn't suit a method whose value is between others. None is given for a value whose free molecule isn't wholly among those atoms.", "warnings": "The optimiser's points go through the program's interface for dynamics, which can warn of a trajectory's energy whenever the search jumps to an unrelated structure. A real change of electronic state at a given structure shows against its single point, and is then listed as a doubt."}, "known_errors": ["This sort of step missed our check against measurements. Against 4 measured apparent activation energies, of silanes with silica's OH and of water with Al–CH₃, with zero-point terms added, r²SCAN+rVV10 was off by 0.27 eV on average (31% of their mean size), and too low in 2. On the same structures the error was 0.26 eV (30%) in HSE06-D3(BJ), 0.28 eV (33%) in rev-vdW-DF2, 0.48 eV (56%) in RPBE. Of 5 differences over 0.3 eV between those cases, r²SCAN+rVV10 had the right sign in 3, and was off by 0.45 eV (55%) on average. One reference was measured in supercritical CO₂, and one is our slope through two measured rates. No barrier of a metal precursor, or on a nitride, was checked. As a rough test of energies, one molecule's ligand exchanges in r²SCAN+rVV10 released this share of a whole cycle's measured heat, which includes the film's condensation: 72% for Al₂O₃.", "In 97 random steps of this kind, searched with one potential, a second search with twice the tries found a path more than 0.1 eV lower, or one with no barrier, in 16, where barriers averaged 0.9 eV. Three slower ones hadn't ended, and neither search can find a mechanism that wasn't among its routes.", "On our structures, mostly of non-metals, VASP's single points repeated 133 of r²SCAN+rVV10's barriers to 0.008 eV on average (1% of their mean size), and 159 reaction energies to 0.012 eV (1%). A finer k-mesh moved such values by under 0.01 eV on average (under 1%), and by 0.17 eV at most.", "Energies are electronic ones, extrapolated to no smearing, with no zero-point, thermal or entropy terms and no spin–orbit coupling. They hold for this slab and coverage, and the slab's size wasn't varied for this case."], "reacting_bonds": {"site_and_mechanism": "at an OH bonded to one Hf, with that group's own hydrogen, from a start that also touches an O atom bonded to three Hf", "bonds_to_form": ["H124–O131", "Hf127–O121"], "bonds_to_break": ["O121–H124"], "pairs_that_the_search_drew_together": ["Hf127–O109"], "bonds_free_to_break_or_stay": ["Hf127–O131"]}, "outcome": "One saddle was found on the path. The path's largest rise is from the path's start to the products apart.", "values": [{"quantity": "barrier", "definition": "The energy of the saddle less that of the path's start.", "eV": {"r²SCAN+rVV10": 0.63, "HSE06-D3(BJ)": 0.64, "rev-vdW-DF2": 0.58, "RPBE": 0.62, "ωB97M-V": 0.74}, "agreement": "The slab's 4 methods with dispersion span 0.16 eV, or 25% of r²SCAN+rVV10's value.", "zero_point_term_to_add_eV": {"r²SCAN+rVV10": -0.1}}, {"quantity": "saddle's energy from the gas", "definition": "The energy of the saddle less that of the reactants apart. It's negative where the saddle lies below the gas's level.", "eV": {"r²SCAN+rVV10": -3.51, "HSE06-D3(BJ)": -3.55, "rev-vdW-DF2": -2.79, "RPBE": 0.43, "ωB97M-V": -3.64}, "agreement": "The slab's 4 methods with dispersion agree on the sign, and span 0.85 eV, or 24% of r²SCAN+rVV10's value. RPBE, without dispersion, has the opposite sign to r²SCAN+rVV10."}, {"quantity": "reverse barrier", "definition": "The energy of the saddle less that of the path's end.", "eV": {"r²SCAN+rVV10": 0.07, "HSE06-D3(BJ)": 0.06, "rev-vdW-DF2": 0.04, "RPBE": 0.08, "ωB97M-V": 0.13}, "agreement": "The slab's 4 methods with dispersion span 0.09 eV.", "zero_point_term_to_add_eV": {"r²SCAN+rVV10": -0.12}}, {"quantity": "largest rise", "definition": "Each method's own largest rise from one state to a later one, between the reactants and the products, among the states that it calculated. In r²SCAN+rVV10 it's from the path's start to the products apart.", "eV": {"r²SCAN+rVV10": 0.88, "HSE06-D3(BJ)": 0.84, "rev-vdW-DF2": 0.7, "RPBE": 0.62, "ωB97M-V": 0.99}, "agreement": "The slab's 4 methods with dispersion span 0.29 eV, or 33% of r²SCAN+rVV10's value."}, {"quantity": "adsorption energy", "definition": "The energy of the path's start less that of the reactants apart. It's negative where the gas binds, before it reacts. Only places near the reacting sites were searched.", "eV": {"r²SCAN+rVV10": -4.14, "HSE06-D3(BJ)": -4.19, "rev-vdW-DF2": -3.37, "RPBE": -0.19, "ωB97M-V": -4.38}, "agreement": "The slab's 4 methods with dispersion agree on the sign, and span 1.01 eV, or 24% of r²SCAN+rVV10's value. RPBE, without dispersion, has the same sign as r²SCAN+rVV10."}, {"quantity": "reaction energy", "definition": "The energy of the products apart less that of the reactants apart. It's negative where the step releases energy. The surface after was relaxed from this path's end, and may not be in its lowest form.", "eV": {"r²SCAN+rVV10": -3.26, "HSE06-D3(BJ)": -3.35, "rev-vdW-DF2": -2.68, "RPBE": -0.63, "ωB97M-V": -3.39}, "agreement": "The slab's 4 methods with dispersion agree on the sign, and span 0.71 eV, or 22% of r²SCAN+rVV10's value. RPBE, without dispersion, has the same sign as r²SCAN+rVV10."}, {"quantity": "reaction energy before anything leaves", "definition": "The energy of the path's end less that of the reactants apart.", "eV": {"r²SCAN+rVV10": -3.58, "HSE06-D3(BJ)": -3.61, "rev-vdW-DF2": -2.84, "RPBE": 0.35, "ωB97M-V": -3.78}, "agreement": "The slab's 4 methods with dispersion agree on the sign, and span 0.94 eV, or 26% of r²SCAN+rVV10's value. RPBE, without dispersion, has the opposite sign to r²SCAN+rVV10."}, {"quantity": "desorption energy of what leaves", "definition": "The energy of the products apart less that of the path's end. It includes the surface's relaxation afterwards, and no barrier to it was searched for.", "eV": {"r²SCAN+rVV10": 0.32, "HSE06-D3(BJ)": 0.26, "rev-vdW-DF2": 0.16, "RPBE": -0.99, "ωB97M-V": 0.39}, "agreement": "The slab's 4 methods with dispersion agree on the sign, and span 0.23 eV, or 72% of r²SCAN+rVV10's value. RPBE, without dispersion, has the opposite sign to r²SCAN+rVV10."}], "rate_constants": {"about": "log₁₀ of rates in s⁻¹ over one saddle at one site, by harmonic transition-state theory. Each takes its method's energies, and r²SCAN+rVV10's quantum vibrations of the atoms that the zero-point terms cover, with those under 50 cm⁻¹ raised to that. The spread is that of the methods with dispersion. It isn't the whole error, since tunnelling, other paths, anharmonic motion and the other atoms' entropy are left out. None is given where a barrier is too low for the theory, or from a molecule that the method binds by under 3kT. They haven't been checked against measurements, and aren't rates of growth or etching.", "tables": [{"of": "From the path's start over the saddle. The molecule can desorb instead, so this doesn't rank gases by how readily they react. The products lie above this saddle, so the whole step can be far slower.", "rates": [{"celsius": 100, "log10_per_second": {"r²SCAN+rVV10": 5.5, "HSE06-D3(BJ)": 5.4, "rev-vdW-DF2": 6.1, "RPBE": 5.7, "ωB97M-V": 4.1}, "spread_in_decades": 2.0}, {"celsius": 200, "log10_per_second": {"r²SCAN+rVV10": 7.1, "HSE06-D3(BJ)": 7.0, "rev-vdW-DF2": 7.5, "RPBE": 7.2, "ωB97M-V": 5.9}, "spread_in_decades": 1.6}, {"celsius": 300, "log10_per_second": {"r²SCAN+rVV10": 8.0, "HSE06-D3(BJ)": 8.0, "rev-vdW-DF2": 8.5, "RPBE": 8.1, "ωB97M-V": 7.1}, "spread_in_decades": 1.4}, {"celsius": 400, "log10_per_second": {"r²SCAN+rVV10": 8.7, "HSE06-D3(BJ)": 8.7, "rev-vdW-DF2": 9.1, "RPBE": null, "ωB97M-V": 8.0}, "spread_in_decades": 1.1}]}]}, "notes": ["A separate search over sites and conformers found no product of this equation alone that lies more than 0.05 eV below this path's.", "In the potential, 1 of the 35 paths that were found reached the product with no saddle."], "states": {"about": "All of these are r²SCAN+rVV10's, unless a key names another method. An atom's number is its place in the cell, and a bonded neighbour is any atom within about 1.3 times the sum of the covalent radii, which at a saddle can be a mere contact. Energies count from the surface before the step, with any arriving gas far away. An imaginary wavenumber is from DFT's curvature along a direction that the optimiser's model gave, so its size is a lower limit. Stiff vibrations are the harmonic ones above 1300 cm⁻¹, of the atoms around the reacting bonds alone. A slab's gap and edges are those of the whole thin slab at its k-points, surface states and underside included, so they aren't the material's own. Where a molecule has no bound empty level, its LUMO is a state of its box. The dipole is the whole cell's, and is positive where its positive end is on top.", "in_order": [{"state": "the surface before the step", "is": "a minimum", "lengths_Å": {"O121–H124": 0.96}, "stiff_vibrations_per_cm": [3841], "bonded_neighbours_Å": {"O109": "Hf107 2.16, Hf100 2.16, Hf97 2.19", "O121": "H124 0.96, Hf97 2.03", "H124": "O121 0.96"}, "bader_charges_e": {"O109": -1.38, "O121": -1.25, "H124": 0.57}, "gap_eV": {"r²SCAN+rVV10": 4.86, "HSE06-D3(BJ)": 5.98}, "band_edges_from_the_vacuum_eV": {"r²SCAN+rVV10": {"highest_filled": -7.01, "lowest_empty": -2.15}, "HSE06-D3(BJ)": {"highest_filled": -7.74, "lowest_empty": -1.76}}, "dipole_e_Å": 0.01}, {"state": "the arriving gas", "is": "a molecule of HfC₁₂H₂₈O₄", "lengths_Å": {"Hf127–O131": 1.92}, "stiff_vibrations_per_cm": [1307, 1355, 2962], "bonded_neighbours_Å": {"Hf127": "O142 1.92, O153 1.92, O164 1.92, O131 1.92", "O131": "C129 1.41, Hf127 1.92"}, "bader_charges_e": {"Hf127": 2.64, "O131": -1.27}, "homo_lumo_gap_eV": {"r²SCAN+rVV10": 5.94, "HSE06-D3(BJ)": 6.44}}, {"state": "the path's start", "is": "a minimum", "energy_eV": -4.14, "lengths_Å": {"H124–O131": 2.67, "Hf127–O121": 2.26, "O121–H124": 0.96, "Hf127–O109": 2.23, "Hf127–O131": 1.94}, "stiff_vibrations_per_cm": [1311, 1360, 2945, 3839], "bonded_neighbours_Å": {"O109": "Hf100 2.19, Hf127 2.23, Hf107 2.25, Hf97 2.26", "O121": "H124 0.96, Hf97 2.11, Hf127 2.26", "H124": "O121 0.96", "Hf127": "O153 1.93, O131 1.94, O142 2.09, O164 2.14, O109 2.23, O121 2.26", "O131": "C129 1.40, Hf127 1.94"}, "bader_charges_e": {"O109": -1.39, "O121": -1.29, "H124": 0.57, "Hf127": 2.71, "O131": -1.25, "sum over the atoms from the gas": 0.04}, "gap_eV": {"r²SCAN+rVV10": 4.18, "HSE06-D3(BJ)": 5.32}, "dipole_e_Å": 0.43, "other_bonds_since_the_reactants": "Hf100–O142 and Hf107–O164 formed"}, {"state": "the saddle", "is": "a saddle", "energy_eV": -3.51, "lengths_Å": {"H124–O131": 1.12, "Hf127–O121": 2.19, "O121–H124": 1.32, "Hf127–O109": 2.09, "Hf127–O131": 2.14}, "angles_deg": {"O121–H124–O131": 140, "Hf127–O131–H124": 81, "H124–O121–Hf127": 75, "O131–Hf127–O121": 64}, "imaginary_wavenumber_per_cm": 553, "stiff_vibrations_per_cm": [1323, 1364, 1956, 2989], "bonded_neighbours_Å": {"O109": "Hf127 2.09, Hf100 2.20, Hf107 2.25, Hf97 2.34", "O121": "Hf97 2.00, Hf127 2.19", "H124": "O131 1.12, Hf127 2.25", "Hf127": "O153 1.94, O142 2.07, O109 2.09, O164 2.12, O131 2.14, O121 2.19, H124 2.25", "O131": "H124 1.12, C129 1.43, Hf127 2.14"}, "bader_charges_e": {"O109": -1.38, "O121": -1.34, "H124": 0.64, "Hf127": 2.71, "O131": -1.25}, "gap_eV": {"r²SCAN+rVV10": 4.62, "HSE06-D3(BJ)": 5.73}, "dipole_e_Å": 0.69, "other_bonds_since_the_reactants": "Hf100–O142 and Hf107–O164 formed"}, {"state": "the path's end", "is": "a minimum", "energy_eV": -3.58, "lengths_Å": {"H124–O131": 0.99, "Hf127–O121": 2.08, "O121–H124": 1.77, "Hf127–O109": 2.07, "Hf127–O131": 2.26}, "stiff_vibrations_per_cm": [1341, 1380, 3009, 3370], "bonded_neighbours_Å": {"O109": "Hf127 2.07, Hf100 2.19, Hf107 2.26, Hf97 2.35", "O121": "Hf97 2.00, Hf127 2.08", "H124": "O131 0.99", "Hf127": "O153 1.98, O142 2.07, O109 2.07, O121 2.08, O164 2.12, O131 2.26", "O131": "H124 0.99, C129 1.45, Hf127 2.26"}, "bader_charges_e": {"O109": -1.37, "O121": -1.33, "H124": 0.63, "Hf127": 2.71, "O131": -1.21}, "gap_eV": {"r²SCAN+rVV10": 4.49, "HSE06-D3(BJ)": 5.58}, "dipole_e_Å": 0.77, "other_bonds_since_the_reactants": "Hf100–O142 and Hf107–O164 formed"}, {"state": "the surface after the step", "is": "a minimum", "lengths_Å": {"Hf127–O121": 1.92, "Hf127–O109": 2.15}, "bonded_neighbours_Å": {"O109": "Hf127 2.15, Hf100 2.20, Hf107 2.22, Hf97 2.26", "O121": "Hf127 1.92, Hf97 2.05", "Hf127": "O121 1.92, O153 1.94, O142 2.05, O164 2.07, O109 2.15"}, "bader_charges_e": {"O109": -1.39, "O121": -1.28, "Hf127": 2.63}, "gap_eV": {"r²SCAN+rVV10": 4.85, "HSE06-D3(BJ)": 5.97}, "band_edges_from_the_vacuum_eV": {"r²SCAN+rVV10": {"highest_filled": -6.23, "lowest_empty": -1.39}, "HSE06-D3(BJ)": {"highest_filled": -6.99, "lowest_empty": -1.02}}, "dipole_e_Å": 0.58, "other_bonds_since_the_reactants": "Hf100–O142 and Hf107–O164 formed"}, {"state": "the leaving gas", "is": "a molecule of C₃H₈O", "lengths_Å": {"H124–O131": 0.96}, "stiff_vibrations_per_cm": [1341, 1390, 2951, 3811], "bonded_neighbours_Å": {"H124": "O131 0.96", "O131": "H124 0.96, C129 1.43"}, "bader_charges_e": {"H124": 0.55, "O131": -1.11}, "homo_lumo_gap_eV": {"r²SCAN+rVV10": 6.31, "HSE06-D3(BJ)": 6.9}}]}, "structures": {"about": "Positions in Å of the reacting groups and the atoms that hold them, with the vacuum along +z. The slab is periodic in its plane, so two bonded atoms may be printed a cell apart. The minima and saddles are r²SCAN+rVV10's.", "the path's start": "Hf97 -3.60 9.31 14.78; Hf100 -1.11 6.82 14.97; Hf107 -0.62 10.94 15.20; O109 -1.51 8.90 15.55; O121 -3.64 8.88 16.85; H124 -4.40 9.03 17.42; Hf127 -1.58 8.81 17.78; C128 -4.96 8.25 19.95; C129 -3.56 8.58 20.44; C130 -3.10 7.64 21.54; O131 -2.64 8.56 19.38; H132 -5.67 8.20 20.78; H133 -4.97 7.29 19.43; H134 -5.33 9.02 19.26; H135 -3.57 9.60 20.85; H136 -3.12 6.60 21.20; H137 -3.75 7.73 22.42; H138 -2.08 7.89 21.84; C139 -0.22 5.86 19.16; C140 -1.19 5.67 18.01; C141 -2.58 5.30 18.49; O142 -1.23 6.85 17.16; H143 0.76 6.13 18.77; H144 -0.14 4.93 19.71; H145 -0.57 6.64 19.83; H146 -0.78 4.86 17.38; H147 -3.26 5.12 17.66; H148 -2.98 6.11 19.10; H149 -2.53 4.40 19.11; C150 1.28 9.62 20.65; C151 1.36 9.41 19.14; C152 2.45 8.41 18.77; O153 0.12 8.99 18.66; H154 1.04 8.67 21.14; H155 0.51 10.34 20.90; H156 2.24 9.97 21.05; H157 1.61 10.37 18.67; H158 2.34 7.49 19.35; H159 2.38 8.17 17.71; H160 3.44 8.83 18.97; C161 -0.38 12.67 18.46; C162 -1.69 12.01 18.09; C163 -2.48 11.61 19.31; O164 -1.46 10.88 17.21; H165 0.23 12.91 17.58; H166 0.22 12.01 19.09; H167 -0.56 13.59 19.01; H168 -2.29 12.72 17.51; H169 -3.43 11.14 19.03; H170 -2.71 12.51 19.89; H171 -1.92 10.93 19.95", "the saddle": "Hf97 -3.64 9.30 14.87; Hf100 -1.10 6.80 14.94; Hf107 -0.61 10.95 15.17; O109 -1.44 8.89 15.54; O121 -3.70 8.84 16.81; H124 -3.85 8.64 18.11; Hf127 -1.66 8.82 17.62; C128 -5.09 7.76 20.38; C129 -3.80 8.56 20.34; C130 -2.78 8.10 21.36; O131 -3.23 8.47 19.03; H132 -5.57 7.85 21.35; H133 -4.89 6.70 20.18; H134 -5.79 8.12 19.62; H135 -4.03 9.62 20.53; H136 -2.57 7.04 21.24; H137 -3.15 8.27 22.37; H138 -1.84 8.65 21.23; C139 -0.10 5.85 19.12; C140 -1.10 5.67 18.00; C141 -2.47 5.27 18.52; O142 -1.18 6.86 17.17; H143 0.87 6.10 18.70; H144 0.00 4.90 19.66; H145 -0.41 6.63 19.81; H146 -0.71 4.88 17.34; H147 -3.21 5.21 17.72; H148 -2.82 6.00 19.25; H149 -2.41 4.30 19.02; C150 0.92 9.89 20.84; C151 0.98 9.57 19.36; C152 2.12 8.62 19.03; O153 -0.25 9.03 18.94; H154 0.75 8.97 21.42; H155 0.11 10.59 21.06; H156 1.86 10.34 21.18; H157 1.15 10.50 18.80; H158 2.08 7.72 19.65; H159 2.08 8.33 17.98; H160 3.08 9.12 19.21; C161 -0.54 12.75 18.46; C162 -1.79 12.00 18.03; C163 -2.62 11.55 19.21; O164 -1.46 10.88 17.17; H165 0.14 12.92 17.62; H166 0.02 12.19 19.21; H167 -0.82 13.71 18.89; H168 -2.41 12.67 17.43; H169 -3.55 11.09 18.87; H170 -2.88 12.42 19.82; H171 -2.07 10.84 19.84", "the path's end": "Hf97 -3.64 9.30 14.88; Hf100 -1.09 6.80 14.94; Hf107 -0.61 10.95 15.16; O109 -1.43 8.88 15.54; O121 -3.69 8.86 16.83; H124 -4.01 8.48 18.53; Hf127 -1.76 8.81 17.58; C128 -5.01 7.67 20.73; C129 -3.72 8.46 20.56; C130 -2.60 8.00 21.45; O131 -3.29 8.32 19.18; H132 -5.37 7.78 21.76; H133 -4.83 6.61 20.54; H134 -5.79 8.03 20.06; H135 -3.92 9.53 20.73; H136 -2.44 6.92 21.34; H137 -2.85 8.21 22.49; H138 -1.67 8.52 21.19; C139 -0.09 5.85 19.10; C140 -1.09 5.67 17.99; C141 -2.45 5.23 18.52; O142 -1.20 6.86 17.18; H143 0.88 6.11 18.68; H144 0.01 4.91 19.65; H145 -0.40 6.64 19.79; H146 -0.69 4.89 17.33; H147 -3.20 5.22 17.73; H148 -2.79 5.90 19.30; H149 -2.37 4.23 18.94; C150 0.79 10.05 20.84; C151 0.77 9.64 19.37; C152 1.94 8.71 19.05; O153 -0.46 9.04 19.06; H154 0.71 9.17 21.48; H155 -0.05 10.71 21.07; H156 1.72 10.58 21.08; H157 0.89 10.54 18.75; H158 1.96 7.86 19.73; H159 1.86 8.35 18.03; H160 2.88 9.25 19.15; C161 -0.68 12.80 18.46; C162 -1.87 11.97 18.01; C163 -2.70 11.48 19.18; O164 -1.46 10.87 17.17; H165 0.02 12.98 17.64; H166 -0.12 12.30 19.25; H167 -1.03 13.76 18.85; H168 -2.51 12.60 17.40; H169 -3.60 10.96 18.82; H170 -3.03 12.34 19.77; H171 -2.13 10.81 19.83"}, "run_times": ["search for the step's paths with the learned potential PET-MAD and D3(BJ) (171 atoms): 8,048 s on 16 vCPUs (AMD EPYC).", "first guesses at the step's saddles with the learned potential PET-MAD and D3(BJ) (171 atoms): 861 s on 16 vCPUs (AMD EPYC).", "searches for saddles and their ends with a learned potential, and not DFT, 3 runs (171 atoms): 29 to 380 s each on one shared H100.", "turning groups about their bonds, with no energies: 4 s on 4 vCPUs (Intel Xeon).", "relaxations with a learned potential, and not DFT, 2 runs (159 to 171 atoms): 65 to 70 s each on one shared H100.", "checks of the proposed structures with the learned potential PET-MAD and D3(BJ), 2 runs (171 atoms): 72 to 575 s each on 8 vCPUs (AMD EPYC, Intel Xeon).", "r²SCAN+rVV10 relaxation in our DFT code, with the learned potential PET-MAD choosing the steps, 11 runs (126 to 171 atoms): 55 to 454 s each on 16 vCPUs (AMD EPYC, AMD EPYC 9755, Intel Xeon).", "r²SCAN+rVV10 single point in our DFT code, with a search for lower electronic states, 14 runs (126 to 171 atoms): 140 to 471 s each on 16 vCPUs (AMD EPYC, Intel Xeon).", "r²SCAN+rVV10 relaxation of a molecule in our DFT code, with the learned potential PET-MAD choosing the steps (45 atoms): 144 s on 16 vCPUs (AMD EPYC).", "r²SCAN+rVV10 single point of a molecule in our DFT code, with a search for lower electronic states (45 atoms): 68 s on 16 vCPUs (AMD EPYC).", "r²SCAN+rVV10 search for saddles and their ends in our DFT code, with the learned potential PET-MAD choosing the steps (171 atoms): 11,692 s on 16 vCPUs (Intel Xeon).", "search for the lowest product with the learned potential PET-MAD and D3(BJ) (171 atoms): 1,075 s on 16 vCPUs (AMD EPYC).", "r²SCAN+rVV10 relaxation of a molecule in our DFT code, with the learned potential PET-MAD choosing the steps, 2 runs (12 atoms): 36 to 47 s each on 8 vCPUs (AMD EPYC 9755).", "r²SCAN+rVV10 single point of a molecule in our DFT code, with a search for lower electronic states, 2 runs (12 atoms): 44 to 51 s each on 8 vCPUs (AMD EPYC 9755).", "rev-vdW-DF2 single point of a molecule in our DFT code, with a search for lower electronic states (45 atoms): 60 s on 16 vCPUs (Intel Xeon).", "RPBE single point of a molecule in our DFT code, with a search for lower electronic states (45 atoms): 27 s on 16 vCPUs (AMD EPYC).", "HSE06-D3(BJ) single point of a molecule in our DFT code, with a search for lower electronic states (45 atoms): 122 s on 16 vCPUs (AMD EPYC).", "ωB97M-V single point of a molecule in our DFT code, with a search for lower electronic states (45 atoms): 260 s on 16 vCPUs (AMD EPYC).", "rev-vdW-DF2 single point of a molecule in our DFT code, with a search for lower electronic states (12 atoms): 27 s on 8 vCPUs (AMD EPYC 9755).", "RPBE single point of a molecule in our DFT code, with a search for lower electronic states (12 atoms): 16 s on 8 vCPUs (AMD EPYC 9755).", "HSE06-D3(BJ) single point of a molecule in our DFT code, with a search for lower electronic states (12 atoms): 47 s on 8 vCPUs (AMD EPYC 9755).", "ωB97M-V single point of a molecule in our DFT code, with a search for lower electronic states (12 atoms): 118 s on 8 vCPUs (AMD EPYC 9755).", "rev-vdW-DF2 single point in our DFT code, with a search for lower electronic states (126 atoms): 59 s on 16 vCPUs (AMD EPYC).", "RPBE single point in our DFT code, with a search for lower electronic states (126 atoms): 46 s on 16 vCPUs (AMD EPYC).", "HSE06-D3(BJ) single point in our DFT code, with a search for lower electronic states (126 atoms): 29 s on one H200.", "ωB97M-V single point in our DFT code, with a search for lower electronic states (126 atoms): 56 s on one H200.", "rev-vdW-DF2 single points on 4 structures in our DFT code, with a search for lower electronic states (171 atoms): 621 s on 16 vCPUs (AMD EPYC).", "RPBE single points on 4 structures in our DFT code, with a search for lower electronic states (171 atoms): 810 s on 16 vCPUs (Intel Xeon).", "HSE06-D3(BJ) single points on 4 structures in our DFT code, with a search for lower electronic states (171 atoms): 2,587 s on 16 vCPUs (AMD EPYC).", "ωB97M-V single points on 4 structures in our DFT code, with a search for lower electronic states (171 atoms): 21,226 s on 16 vCPUs (Intel Xeon).", "r²SCAN+rVV10 force constants by finite differences in our DFT code, 6 runs (45 to 171 atoms): 405 to 2,226 s each on 16 vCPUs (AMD EPYC, AMD EPYC 9755, Intel Xeon).", "r²SCAN+rVV10 force constants by finite differences in our DFT code (12 atoms): 142 s on 8 vCPUs (AMD EPYC 9755)."]}